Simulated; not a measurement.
{"formula": "BaB4O7", "space_group": "Pnma", "property": "vacancy", "of": {"defect": "Ba vacancy", "charge": 0}, "method": {"name": "r²SCAN supercell, relaxed in a fixed cell", "program": "dft", "known_error": "In 25 pure metals the vacancy's energy was 0.3 eV from the measured one on average and up to 1.1 eV off, and five vacancies other than O's in compounds with a gap were 0.2 to 1.1 eV too low; no alloy or metallic compound was checked, and of magnetic compounds only two oxides, whose O vacancies were 0.3 and 0.9 eV too high."}, "notes": ["It is in a supercell of 96 atoms that repeats every 8.6 Å.", "In the compound the chemical potential of Ba is at most its element's, and wherever it is lower, the vacancy costs less by as much.", "Only the neutral defect was calculated, though in a crystal with a gap a charged one may cost less.", "The remaining notes are on the crystal's structure and ground state.", "The measured crystal that matches it was made under high pressure, and may be only metastable at normal pressure.", "The gap in r²SCAN is typically 20 to 30% too narrow, by our tests."], "caution": "Some of these results are doubtful; see the notes after them.", "values": {"formation_energy_with_its_atom_put_in_its_element_eV": 11.14, "the_same_with_no_atom_moved_eV": 11.57, "element_as": "bcc Ba (space group Im-3m)", "change_of_net_moment_muB": 2.0}, "structure": {"cell": {"a": 9.014, "b": 10.997, "c": 4.306}, "sites": [["Ba", "4c", 0.1473, 0.25, 0.2297], ["B", "8d", 0.0894, 0.6264, 0.2062], ["B", "8d", 0.1578, 0.0005, 0.7216], ["O", "4c", 0.3665, 0.25, 0.7861], ["O", "8d", 0.0634, 0.1045, 0.7041], ["O", "8d", 0.1089, 0.6059, 0.8748], ["O", "8d", 0.1957, 0.538, 0.3777]], "relaxed_in": "r²SCAN", "starting_structure": "a measured one from the Crystallography Open Database"}, "ground_state": {"method": "r²SCAN", "program": "dft", "energy_above_hull_meV_per_atom": 0, "magnetic_order": "none"}, "notes_on_the_results": {"notes": ["Relaxing moves the nearest atoms: 12 O by 0.02 Å outwards on average; 2 B by 0.10 Å inwards.", "The crystal's gap in r²SCAN is 7.20 eV, and the vacancy leaves 2.0 empty states about 0.2 eV above the valence band.", "Many real oxides, nitrides and halides trap a hole on one or two anions beside a cation's vacancy, and a functional without exact exchange tends to spread it. So such a vacancy's empty levels may lie much deeper in the gap, and nothing here shows that it is a shallow acceptor.", "A learned potential (PET-OMat) gave DFT its first guess, and found no other low minimum by pushing the atoms around this vacancy. Four further starting structures for DFT had a new bond between two of the vacancy's anions. Those gave no clearly lower form. Also relaxed: the same site from a starting structure with bonded anions, 1.35 eV higher (its largest move is O's 0.88 Å and its shortest new contact is O–O at 1.51 Å); the same site from a starting structure with bonded anions, 1.59 eV higher (its largest move is O's 0.81 Å and its shortest new contact is O–O at 1.51 Å)."]}, "run_times": {"this_property": ["The learned potential PET-OMat, relaxations of a supercell with a vacancy (95 atoms, 1 defect position): 98 s on 16 vCPUs (AMD EPYC).", "r²SCAN relaxation in a fixed cell, 9 runs (8 k-points): from 17 s (95 atoms, 5 steps) to 62 s (95 atoms, spin-polarised, 6 steps) on 16 vCPUs (AMD EPYC), summing to 5.6 min.", "r²SCAN single point, 19 runs: from 12 s (48 atoms, 48 k-points) to 63 s (95 atoms, 24 k-points, spin-polarised) on 16 vCPUs (AMD EPYC), summing to 10 min.", "r²SCAN single point (48 atoms, 16 k-points): 16 s on 4 vCPUs (AMD EPYC).", "Together these used 4.7 vCPU-hours.", "Its runs, timed or not, include those on the perfect crystal, but not any shared ones behind its element's energy."]}}